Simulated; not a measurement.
{"formula": "Sr2MnGaO5", "space_group": "Ima2", "property": "electric field gradients and quadrupole couplings", "method": {"name": "r²SCAN+U (U = 1.7 eV on Mn)", "program": "dft", "known_error": "In our tests on 74 crystals, none a known magnet or with a U, 83 quadrupole couplings lay typically 10% from the measured ones, but small ones can be far off, and in four salts with nearly degenerate d orbitals Fe's Mössbauer splittings were mostly 1.6 to 3 times too large."}, "notes": ["The gradients are for atoms at rest. Vzz is the tensor's principal value of largest size. A coupling is the size of eQVzz/h, for the isotope's tabulated quadrupole moment Q (Stone, IAEA, INDC(NDS)-0833, 2021). A site's number counts its element's sites in the structure's order.", "The gradients are those of the magnetic state, whose order, uneven filling of the orbitals or slight distortion can give a site a gradient or an asymmetry that the structure's symmetry forbids. Where it makes a site's atoms differ, the largest is given. An NQR line leaves out the hyperfine field of that order, which would split it.", "The remaining notes are on the crystal's structure and ground state.", "In our tests on oxides, the gap in r²SCAN with a U missed measured ones by 0.5 eV on average, and was about as often too wide as too narrow.", "r²SCAN+U can choose the wrong magnetic order, or give one to a crystal that really has none."], "caution": "Some of these results are doubtful; see the notes after them.", "values": {"sites": {"Sr": {"Vzz_1e21_V_per_m2": -4.08, "asymmetry": 0.71, "isotope": "87Sr", "quadrupole_coupling_size_MHz": 30.1, "highest_NQR_line_MHz": 4.8}, "Mn": {"Vzz_1e21_V_per_m2": -0.73, "asymmetry": 0.07, "isotope": "55Mn", "quadrupole_coupling_size_MHz": 5.85, "highest_NQR_line_MHz": 1.75}, "Ga": {"Vzz_1e21_V_per_m2": -8.69, "asymmetry": 0.3, "Vzz_axis": "along a", "isotope": "69Ga", "quadrupole_coupling_size_MHz": 35.9, "highest_NQR_line_MHz": 18.2}, "O1": {"Vzz_1e21_V_per_m2": 6.97, "asymmetry": 0.9, "isotope": "17O", "quadrupole_coupling_size_MHz": 4.31, "highest_NQR_line_MHz": 1.16}, "O2": {"Vzz_1e21_V_per_m2": 9.16, "asymmetry": 0.4, "isotope": "17O", "quadrupole_coupling_size_MHz": 5.67, "highest_NQR_line_MHz": 1.65}, "O3": {"Vzz_1e21_V_per_m2": 7.98, "asymmetry": 0.13, "isotope": "17O", "quadrupole_coupling_size_MHz": 4.94, "highest_NQR_line_MHz": 1.48}}}, "structure": {"cell": {"a": 16.329, "b": 5.498, "c": 5.355}, "sites": [["Sr", "8c", 0.1121, 0.0135, 0], ["Mn", "4a", 0, 0, 0.4973], ["Ga", "4b", 0.25, 0.5695, 0.04], ["O", "4b", 0.25, 0.6222, 0.3882], ["O", "8c", 0.0049, 0.7484, 0.2483], ["O", "8c", 0.1457, 0.0422, 0.4804]], "relaxed_in": "r²SCAN+U (U = 1.7 eV on Mn)", "starting_structure": "a calculated one from the Materials Project"}, "ground_state": {"method": "r²SCAN+U", "program": "dft", "energy_above_hull_meV_per_atom": 0, "magnetic_order": "antiferromagnetic"}, "notes_on_the_results": {"notes": ["By Löwdin's projections, Ga's p orbital along the axis of Vzz holds 0.47 electrons, and the two across it 0.43 each on average. These counts move charge from anions to cations, so they compare only between sites with like neighbours, and to about 0.03 electron. In our tests an imbalance of under 0.2 electron followed the gradient poorly.", "Where the asymmetry is near 1, Vzz's sign and axis say little.", "The remaining notes are on the crystal's structure and ground state.", "The crystal's relaxation began in space group C2 with 18 atoms in the primitive cell, and ended within 0.03 Å of the higher symmetry of space group Ima2.", "Against the structure on which the magnetic orders were first compared, the lowest one's relaxation strains the crystal by up to 2.2% and shifts atoms by up to 0.06 Å.", "The electrons with a U may settle in several states, and this is the lowest that a search found in this cell."]}, "run_times": {"this_property": ["r²SCAN+U single point with electric field gradients (18 atoms, 147 k-points, spin-polarised): 32 s on 16 vCPUs (AMD EPYC).", "r²SCAN+U single point (18 atoms, 147 k-points, spin-polarised): 43 s on 16 vCPUs (AMD EPYC).", "Together these used 20 vCPU-minutes."]}}